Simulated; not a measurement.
{"formula": "Sr5Cu2O8", "space_group": "I4/mmm", "property": "dielectric response", "method": {"name": "r²SCAN perturbation theory, at 0 K", "program": "dft", "known_error": "In our tests against measurements, in r²SCAN, electronic permittivities under 5, in transition metals' compounds, were typically 10% off (4 crystals), and static ones under 20 were 4% off (85, mostly measured at room temperature)."}, "notes": ["In our tests on crystals that have gaps under 1.5 eV and no Pb or Bi, the electronic permittivity was up to 40% off.", "Our six compounds of Cu had electronic permittivities 15 to 38% too high.", "The indices and the reflectance, at normal incidence, hold well below the gap and above the vibrations, and the polarisability is by Clausius and Mossotti's relation. A single permittivity is a mean over directions, and the single index and the reflectance follow from the mean electronic permittivity. The principal indices are listed lowest first, and the birefringence is their spread.", "Tensors have x along a and y in the plane of a and b, and a Born tensor is that of the atom at its site's listed position, with a row for each direction of the field. An element's sites are numbered in the structure's order.", "The listed frequencies are harmonic, at Γ and transverse, with each degenerate set given once. Stability away from Γ wasn't calculated.", "The remaining notes are on the crystal's structure and ground state.", "In our tests on oxides and fluorides of Cu or Ag that is beyond divalent, the gap in r²SCAN was typically 45 to 65% narrower than HSE06's, which may itself be too wide."], "caution": "Some of these results are doubtful; see the notes after them.", "structure": {"cell": {"a": 8.067, "c": 6.519}, "sites": [["Sr", "2a", 0, 0, 0], ["Sr", "8h", 0.2761, 0.2761, 0], ["Cu", "4d", 0, 0.5, 0.25], ["O", "16n", 0, 0.2689, 0.2344]], "relaxed_in": "r²SCAN", "starting_structure": "a calculated one, made by putting other elements into a structure from the Materials Project or the Crystallography Open Database and relaxing it with the learned potential PET-OMat"}, "values": {"static_permittivity": 13.9, "electronic_permittivity": 4.58, "ionic_permittivity": 9.34, "refractive_index": 2.14, "principal_refractive_indices": [1.903, 2.248, 2.248], "birefringence": 0.345, "reflectance_below_the_gap": 0.132, "electronic_polarisability_Å3_per_formula_unit": 27.5, "static_permittivity_tensor": [[14.5, 0, 0], [0, 14.5, 0], [0, 0, 12.8]], "electronic_permittivity_tensor": [[5.05, 0, 0], [0, 5.05, 0], [0, 0, 3.62]], "born_charges_e": [{"site": "Sr1", "mean": 3.18, "tensor": [[3.53, 0, 0], [0, 3.53, 0], [0, 0, 2.46]]}, {"site": "Sr2", "mean": 2.48, "tensor": [[2.34, -0.99, 0], [-0.99, 2.34, 0], [0, 0, 2.76]]}, {"site": "Cu", "mean": 1.19, "tensor": [[1.63, 0, 0], [0, 1.63, 0], [0, 0, 0.31]]}, {"site": "O", "mean": -1.93, "tensor": [[-1.48, 0, 0], [0, -2.55, -0.18], [0, -0.11, -1.76]]}], "infrared_active_frequencies_cm-1": [86, 104, 167, 186, 202, 324, 373, 403, 472, 536], "permittivity_that_each_adds": [0.42, 1.59, 1.64, 0.13, 3.57, 0.99, 0.0, 0.26, 0.0, 0.73], "other_optical_frequencies_cm-1": [93, 100, 119, 127, 164, 166, 192, 201, 237, 246, 265, 305, 354, 386, 388, 422, 426, 503, 517, 520, 576], "highest_polar_longitudinal_frequency_cm-1": 605}, "ground_state": {"method": "r²SCAN", "program": "dft", "energy_above_hull_meV_per_atom": 36, "magnetic_order": "none"}, "notes_on_the_results": {"notes": ["The k-mesh may be coarse for the vibrations. It wasn't refined further, since a small error in their forces would change the static permittivity by under 4%.", "The least direct gap is only 0.82 eV in r²SCAN, whose gaps are usually too narrow, so the electronic permittivity and the figures that grow with it may be too large. In our tests r²SCAN's ε∞ was 7% above measurement in GaAs, but 29% in Cu₂O, whose band edge has d states.", "Of the 9.34 that the ions add to the mean permittivity, 3.57 comes from the vibration at 202 cm⁻¹ (kinetic energy 60% Sr, 21% O and 18% Cu), 1.64 from that at 167 cm⁻¹ (51% Cu, 37% Sr and 12% O) and 1.59 from that at 104 cm⁻¹ (88% Sr). The lowest vibration that adds 0.1 or more is at 86 cm⁻¹ (97% Sr), and adds 0.42. The polar vibrations' mean frequency, weighted by what each adds and taken over inverse squares, is 159 cm⁻¹.", "The lowest optical vibration's kinetic energy is 97% Sr, and the highest one's 100% O.", "The structure's symmetry forbids piezoelectricity."]}, "run_times": {"this_property": ["r²SCAN DFPT Γ-point phonons, permittivity and Born charges with their ground state (15 atoms, 96 k-points, further k-points of its own for the field's response): 70 s on 16 vCPUs (AMD EPYC)."]}}